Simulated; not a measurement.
{"step": "COOH* → COH* + O*", "face": "Ru(0001)", "about": "Part of a network of reactions for the thermal atomic layer deposition of Ru on itself. The slab was cut from the crystal at rev-vdW-DF2's lattice (a = 2.711, c = 4.276 Å), and is 6.4 Å thick, with its lowest 50% of atoms held. In rev-vdW-DF2's tests of this slab with Cl, CO and an adatom, a finer k-mesh than the energies' moved an energy of adsorption by up to 0.01 eV (0.5%), a wider cell (where the site was the same) by 0.01 eV (0.6%), and more held layers by 0.07 eV (3.3%), where the percentages are of those energies' mean size.", "method": "Plane-wave PAW DFT in our DFT code. rev-vdW-DF2 made the structures and vibrations, from starts that learned potentials proposed, and r²SCAN+rVV10, optB88-vdW and RPBE are single points on those structures. optB88-vdW is close kin to rev-vdW-DF2, so their agreement shows little, and RPBE has no dispersion, so it binds large fragments too weakly. A star marks what is adsorbed. Each fragment is alone in its cell on a clean face, where a film that grows is crowded and rough. Energies are electronic, with no zero-point energy unless they say so. The slab is Ru64, with its lowest 32 atoms held, in a cell of 1.02 nm² by 22.5 Å, with a dipole correction. Its k-mesh is 2×2 shifted for structures and 3×3 shifted for energies, which are extrapolated from a Gaussian smearing of 0.2 eV. Each energy had a search for lower electronic states. rev-vdW-DF2's also tested for a magnet, and the other methods have spin only where it found one. Wavenumbers are with the slab held still, so by the reduced mass the stretch of a bond to one of its atoms is too low, by up to about half where that atom is much the lighter. Reactants and products are each at their lowest found, and apart, from runs that aren't among those timed here. Atoms count as bonded within 1.22 times the sum of their covalent radii plus 0.1 Å, and hollows of different stacking aren't told apart.", "search": "The learned potential PET-MAD began 18 scans and 40 guesses with the bonds half made, and refined the lowest, which it also tried at 24 other places. Another learned potential climbed from 32 copies of the lowest tops. DFT tried 3 of the lowest paths, and a lower one may exist. Moves between sites and conformers are taken to be faster than the step. One calculator jumped between all these structures, which is the likely cause of any warning on its trajectory's energy.", "known_errors": ["Against 15 barriers of small molecules on Ru, Rh, Ir and NiAl, derived from measurements (three are those of functionals that match molecular beams, one of them RPBE), the mean absolute error was 0.41 eV (46% of the mean size) in rev-vdW-DF2, 0.50 (55%) in r²SCAN+rVV10, 0.35 (39%) in optB88-vdW and 0.16 (18%) in RPBE. On average rev-vdW-DF2 put the 7 from the gas 0.56 eV (77%) too low, the 5 splittings on the surface 0.29 eV (31%) too low and the 3 recombinations 0.28 eV (22%) too high. In rev-vdW-DF2, 29 differences between them of over 0.2 eV (0.87 on average) were 58% off, and 86% had the right sign. So rev-vdW-DF2 missed our pass mark (0.2 eV and 25%, with differences under 50% off and 85% right in sign). RPBE met it. Trends between faces are barely tested. No measured case had a halogen, a precursor or a large ligand, or was on Mo or a silicide.", "A random 162 steps were searched again on PET-MAD alone, about three times as hard and from another seed. In rev-vdW-DF2 its top was over 0.1 eV lower (about 14% of a typical barrier) in 24, and that much higher in 11. Only 10 of the lower ones were converged saddles that lead to the products, and those were at most 0.5 eV lower.", "As a test of the program alone, VASP made r²SCAN+rVV10 single points on the same structures for 1099 steps of smaller fragments without spin. Its barriers differed from our DFT code's by a mean 0.004 eV (0.6% of their mean size), and by at most 0.03."], "outcome": "The top is a saddle that was converged on DFT's forces, with a negative curvature along its mode. DFT relaxations from its two sides gave the structures before and after it. Those could stop at 0.05 eV/Å, so either may be a shelf and no true minimum.", "top_above_the_reactants_eV": {"rev-vdW-DF2": 1.15, "r²SCAN+rVV10": 1.24, "optB88-vdW": 1.18, "RPBE": 1.3, "range": "0.15 eV, 12% of their mean size (0.09 eV without RPBE)"}, "reaction_energy_eV": {"rev-vdW-DF2": -0.8, "r²SCAN+rVV10": -0.88, "optB88-vdW": -0.76, "RPBE": -0.57, "range": "0.31 eV, 41% of their mean size (0.12 eV without RPBE)", "signs": "agree"}, "rates": {"about": "By transition-state theory, at kT/h over the highest in free energy of the top and the two sides, with no tunnelling, diffusion or count of equivalent paths. Where two fragments meet, a constant is per site, and is to be multiplied by both coverages. The adsorbate's atoms vibrate harmonically on a rigid slab, with imaginary modes and those under 50 cm⁻¹ raised to that, which understates the entropy of what is loosely bound.", "°C": [200, 300, 400], "forward": {"rev-vdW-DF2_zero_point_change_to_the_top_eV": -0.09, "rev-vdW-DF2_prefactor_over_the_top_at_300_°C_per_s": "3.7e+12", "log10_rate_constant_per_s": {"rev-vdW-DF2": [1.2, 3.2, 4.7], "r²SCAN+rVV10": [0.3, 2.5, 4.1], "optB88-vdW": [0.9, 3.0, 4.5], "RPBE": [-0.3, 2.0, 3.6], "range": [1.5, 1.2, 1.1], "range_without_RPBE": [0.9, 0.7, 0.6]}}, "backward": {"rev-vdW-DF2_zero_point_change_to_the_top_eV": -0.01, "rev-vdW-DF2_prefactor_over_the_top_at_300_°C_per_s": "4.3e+12", "log10_rate_constant_per_s": {"rev-vdW-DF2": [-8.1, -4.4, -1.9], "r²SCAN+rVV10": [-9.8, -5.9, -3.1], "optB88-vdW": [-7.9, -4.3, -1.8], "RPBE": [-7.2, -3.7, -1.3], "range": [2.6, 2.2, 1.8], "range_without_RPBE": [1.9, 1.6, 1.3]}}}, "in_rev-vdW-DF2": {"apart": {"COOH*": "O to 1 Ru; C to 1 Ru", "COH*": "C to 3 Ru", "O*": "O to 3 Ru"}, "along_the_path": {"before": {"eV_against_the_top_on_the_structures_mesh": -1.09, "parting_O1–C2_Å": 1.28, "bonded": "O to 1 Ru; C to 1 Ru"}, "top": {"eV_against_the_top_on_the_structures_mesh": 0.0, "parting_O1–C2_Å": 1.81, "bonded": "O to 2 Ru; C to 2 Ru"}, "after": {"eV_against_the_top_on_the_structures_mesh": -1.31, "parting_O1–C2_Å": 2.82, "bonded": "O to 3 Ru; C to 3 Ru"}}, "at_the_top": {"bonds_to_the_slab_Å": {"O1–Ru(s)": [2.02, 2.12], "C2–Ru(s)": [1.98, 2.06]}, "own_bonds_Å": {"C2–O3": 1.32, "O3–H4": 0.98}, "bader_charge_e": -0.84, "bader_charges_e": {"O1": -0.82, "C2": 0.49, "O3": -1.09, "H4": 0.59}, "work_function_eV": {"clean": 5.3, "with_it": 4.97}, "d_band_centre_of_the_bonded_atoms_when_clean_eV": -1.46, "largest_move_of_a_slab_atom_Å": 0.15, "wavenumbers_cm-1": "536i 94 171 268 294 336 415 428 537 1141 1295 3511", "structure_Å": "O1 0.00 0.00 1.56; C2 -1.04 -1.48 1.58; O3 -1.07 -1.82 2.85; H4 -0.20 -1.66 3.27; Ru(s) 0.41 -1.51 0.13; Ru(s) -0.94 0.93 0.04; Ru(s) -2.34 -1.47 0.09"}}, "run_times": ["a search for a fragment's poses with the learned potential PET-MAD (68 atoms): 152 s on 16 vCPUs (AMD EPYC).", "a search for a step's saddles with the learned potential PET-MAD (68 atoms): 1,165 s on 16 vCPUs (AMD EPYC).", "rev-vdW-DF2 search for a saddle and its ends in our DFT code, with the learned potential PET-MAD choosing the steps (68 atoms): 961 s on 16 vCPUs (AMD EPYC).", "rev-vdW-DF2 relaxation of a slab in our DFT code (64 atoms): 29 s on 16 vCPUs (AMD EPYC).", "rev-vdW-DF2 single point on a slab in our DFT code, with a search for lower electronic states, 3 runs (64 to 68 atoms): 16 to 323 s each on 16 vCPUs (AMD EPYC).", "r²SCAN+rVV10 single point on a slab in our DFT code, with a search for lower electronic states, 2 runs (64 to 68 atoms): 130 to 159 s each on 16 vCPUs (AMD EPYC).", "optB88-vdW single point on a slab in our DFT code, with a search for lower electronic states, 2 runs (64 to 68 atoms): 32 to 61 s each on 16 vCPUs (AMD EPYC).", "RPBE single point on a slab in our DFT code, with a search for lower electronic states, 2 runs (64 to 68 atoms): 24 to 47 s each on 16 vCPUs (AMD EPYC).", "searches for saddles and their ends with a learned potential, and not DFT (68 atoms): 17 s on one shared H100.", "rev-vdW-DF2 force constants of an adsorbate by finite differences in our DFT code (68 atoms): 385 s on 16 vCPUs (AMD EPYC)."]}